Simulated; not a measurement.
{"formula": "PbTiO3", "space_group": "P4mm", "property": "a dopant's or impurity's charge states, levels and formation energy", "of": {"defect": "interstitial Al"}, "series": ["Guests between the atoms in PbTiO3 (P4mm)", "Al between the atoms in different crystals"], "results": {"r²SCAN": {"method": {"name": "r²SCAN supercell at one k-point, searched from several starting structures in PBEsol, corrected for its size, and set against HSE06's band edges, with the energies of the states that are stable or nearly so from a larger supercell of 115 atoms", "program": "VASP 6.6.1 for the supercells and the alignment of the band edges, and our DFT code for the host's permittivities, gap in HSE06 and competing phases, with our own scripts for the search, the relaxations and the size correction", "known_error": "As it's run here, against 10 measured levels of interstitials (all in Si or Ge), this method was 0.08 eV off on average, or 7% of the gap (18% at worst), where guessing mid-gap is 27% off. Any that it didn't find in the gap (2) count as at its edge. That passed our mark. The tests of the method as it's run here weren't blind: the calculation, and our rules for which values count, were refined after results on those cases had been seen, though nothing was fitted to them. Formation energies were checked only for 8 interstitial 3d metals in Si, and were 0.43 eV (16%) from measured ones on average, and mostly too low.", "formation_energies": "They are VASP's, all lowered by 0.05 eV, which is our DFT code's difference from it on single points at a charge of +3, each with its own elements. That is because VASP's PAW files here are lighter."}, "values": {"host_band_gap_in_HSE06_eV": 3.06, "stable_charges": [3, 2, 1], "further_charges_may_be_stable": true, "transition_levels": [{"charges": "+3/+2", "rests_on": "the carrier's orbital in the distorted cell without it, which avoids self-interaction", "above_valence_band_eV": 2.75, "below_conduction_band_eV": 0.3}, {"charges": "+2/+1", "above_valence_band_eV": null, "below_conduction_band_eV": null}], "formation_energy_with_fermi_level_at_valence_band_top_eV": {"+3": -2.5, "+2": 0.26, "+1": null}, "formation_energy_with_fermi_level_in_mid_gap_eV": 2.09, "growth_for_these_energies": {"favours_the_defect": "most", "chemical_potentials_from_elements_at_0_K_eV": {"Al": -4.23}, "in_equilibrium_with": ["elemental Pb", "solid PbTi₃O₇ from the Materials Project", "solid Al₂O₃ from the Materials Project"]}, "unpaired_electrons": {"+3": 0, "+2": 1}, "capture_of_a_carrier": {"charge_before": 2, "captures": "hole", "zero_phonon_line_eV": 2.76, "relaxation_energy_eV": 0.68, "mean_phonon_energy_meV": 76, "huang_rhys_factor": 9.0, "classical_barrier_to_nonradiative_capture_eV": 1.57, "emission_peak_if_radiative_eV": 2.07, "emission_width_at_300_K_eV": 0.57}}, "bader_charges": {"method": "Bader's partition of r²SCAN's density in our DFT code, on VASP's structures and spins, in units of e. They are usually much smaller than formal charges.", "by_the_cell's_charge": {"+3": {"guest": 2.53, "nearest_neighbours": [{"element": "O", "count": 4, "mean_charge": -1.45, "in_the_perfect_crystal": -1.27}]}}}, "second_code": {"method": "Our DFT code repeated the stable states in r²SCAN as single points on VASP's structures and spins, with its own PAW files and its own energies of the elements. It then searched each for a lower electronic state, with the spin free and the atoms held. The structures, the band edges, any change in a larger supercell and any hydrogen-like estimate are taken from the first calculation, so those aren't checked. For a localised carrier only the closed shell at its structure was repeated, since its energy is taken from that.", "levels_above_valence_band": {"(+3/+2)": {"VASP_eV": 2.75, "dft_eV": 2.81, "difference_as_percent_of_the_gap": 1.7}}, "formation_energy_from_the_elements_in_mid_gap": {"VASP_eV": -2.09, "dft_eV": -2.14, "difference_as_percent": -2.5}, "search_by_charge": {"+3": "It found no state more than 0.05 eV lower."}}}, "HSE06": {"method": {"name": "HSE06 supercell at one k-point, with the atoms relaxed from where r²SCAN left them after a search in PBEsol, and corrected for its size, with r²SCAN's changes of energy in a larger supercell of 115 atoms", "program": "Our DFT code, after the semilocal runs in VASP 6.6.1, with our own scripts for the search, the relaxations and the size correction", "known_error": "As it's run here, against 9 measured levels of interstitials (all in Si or Ge), this method was 0.13 eV off on average, or 12% of the gap (28% at worst), where guessing mid-gap is 26% off. Any that it didn't find in the gap (2) count as at its edge. That missed our pass mark, since it lacked over a fifth of the levels. It gave no value for 1 more. The tests of the method as it's run here weren't blind: the calculation, and our rules for which values count, were refined after results on those cases had been seen, though nothing was fitted to them."}, "values": {"host_band_gap_eV": 3.12, "stable_charges": null, "transition_levels": [{"charges": "+3/+2", "above_valence_band_eV": 2.52, "below_conduction_band_eV": 0.6}, {"charges": "+2/+1", "above_valence_band_eV": null, "below_conduction_band_eV": null}, {"charges": "+1/0", "above_valence_band_eV": null, "below_conduction_band_eV": null}]}}, "DD-RSH-CAM": {"method": {"name": "DD-RSH-CAM supercell at one k-point, with the atoms relaxed from where r²SCAN left them after a search in PBEsol, and corrected for its size, with r²SCAN's changes of energy in a larger supercell of 115 atoms", "program": "Our DFT code, after the semilocal runs in VASP 6.6.1, with our own scripts for the search, the relaxations and the size correction", "known_error": "As it's run here, against 9 measured levels of interstitials (all in Si or Ge), this method was 0.23 eV off on average, or 20% of the gap (54% at worst), and mostly too high, where guessing mid-gap is 26% off. Any that it didn't find in the gap (2) count as at its edge. That missed our pass mark, since it lacked over a fifth of the levels. It gave no value for 1 more. The tests of the method as it's run here weren't blind: the calculation, and our rules for which values count, were refined after results on those cases had been seen, though nothing was fitted to them."}, "values": {"host_band_gap_eV": 3.86, "stable_charges": null, "transition_levels": [{"charges": "+3/+2", "above_valence_band_eV": 2.57, "below_conduction_band_eV": 1.29}, {"charges": "+2/+1", "above_valence_band_eV": null, "below_conduction_band_eV": null}, {"charges": "+1/0", "above_valence_band_eV": null, "below_conduction_band_eV": null}]}}}, "agreement": "This defect has no settled list of stable charges in HSE06 or DD-RSH-CAM, so the functionals aren't compared on those, or on whether it has donor or acceptor levels. The one level that can be compared is (+3/+2): r²SCAN, HSE06 and DD-RSH-CAM put it 90%, 81% and 67% of the way up their gaps, and differ by 23% of the gap. Levels that aren't settled in r²SCAN, HSE06 and DD-RSH-CAM are left out of this comparison, and may differ more. These results aren't independent: the hybrids start from r²SCAN's structures and spins, or from each other's, and try no other charge, and r²SCAN takes HSE06's band edges.", "formation_energy_from_the_elements_in_mid_gap": {"about": "The guest comes from its element at 0 K, and any atom that it replaces returns to its own, so no compound limits their chemical potentials. The Fermi level is in the middle of HSE06's gap, and each method has its own lowest charge there. The elements have r²SCAN's structures and magnetic orders in each method, but for weak moments and moves worth under 0.05 eV, and any change that r²SCAN found in a larger supercell is added in each. Unless it's noted otherwise, the r²SCAN and rev-vdW-DF2 values are VASP's, shifted by our DFT code's difference from it on single points in r²SCAN. The HSE06 value comes from the same code and supercells as its levels, with no dispersion forces. The rev-vdW-DF2 value comes from single points in VASP on r²SCAN's structures and spins, at each charge within 0.5 eV of the lowest in r²SCAN. HSE06's and rev-vdW-DF2's formation energies haven't been checked against measurements.", "r²SCAN": {"program": "VASP, shifted towards our DFT code", "charge": 3, "energy_eV": -2.14}, "HSE06": {"no_value": "It isn't settled in this method."}, "rev-vdW-DF2": {"program": "VASP, shifted towards our DFT code", "charge": 3, "energy_eV": -1.77}, "agreement": {"on_the_sign": "they agree", "spread_eV": 0.37, "spread_as_percent_of_the_mean_size": 19}}, "explaining_quantities": {"about": "These are for the first supercell, and the charges that came out stable, except those whose energy is only an estimate. Each functional relaxes from the last one's structure, and stops once it's predicted to gain under 8 meV more (16 in r²SCAN, after its first step), so distances may be a few hundredths of an Å off its own minimum, or still the last one's. One k-point can split bonds that should be equal, by as much as 6% for a soft centre in a narrow gap, and so a splitting of that size doesn't show a real distortion. A guest's move off its site may be false too. Orbitals are Kohn–Sham ones at the supercell's one k-point, which misses the band edges, and count from that functional's own valence-band top with no correction for the cell's charge, so they aren't transition levels. The nearest atoms needn't all be bonded.", "host_band_edges_on_r²SCAN's_structure_with_the_mean_potentials_aligned": {"r²SCAN": {"valence_band_top_eV": 0.0, "conduction_band_bottom_eV": 2.14}, "HSE06": {"valence_band_top_eV": -0.37, "conduction_band_bottom_eV": 2.69}}, "host_static_permittivity_in_r²SCAN_principal_values": [16.8, 52.2, 52.2], "r²SCAN": {"moments_and_shares": "within VASP's atomic spheres", "by_charge": {"+3": {"nearest_atoms_Å": {"O": [1.79, 1.79, 1.79, 1.79]}, "largest_move_of_a_host_atom_Å": 1.2, "the_cell's_moment_μB": 0, "highest_filled_orbital": {"eV": -0.58, "percent_on_the_guest": 0}, "lowest_empty_orbital": {"eV": 2.14, "percent_on_the_guest": 0}}, "+2": {"nearest_atoms_Å": {"O": [1.8, 1.79, 1.8, 1.8]}, "largest_move_of_a_host_atom_Å": 1.19, "percent_of_the_trapped_carrier_on_the_guest": 0}}}, "HSE06": {"moments_and_shares": "Hirshfeld's and Voronoi's, in our DFT code", "by_charge": {"+3": {"is_settled": false, "nearest_atoms_Å": {"O": [1.79, 1.79, 1.79, 1.8]}, "largest_move_of_a_host_atom_Å": 1.24, "the_cell's_moment_μB": 0, "highest_filled_orbital": {"eV": -0.62, "percent_on_the_guest": 0}, "lowest_empty_orbital": {"eV": 3.16, "percent_on_the_guest": 0}}, "+2": {"is_settled": false, "nearest_atoms_Å": {"O": [1.79, 1.79, 1.8, 1.8]}, "largest_move_of_a_host_atom_Å": 1.23, "the_cell's_moment_μB": 1, "moment_on_the_guest_μB": 0.01, "highest_filled_orbital": {"eV": 2.01, "percent_on_the_guest": 0}, "lowest_empty_orbital": {"eV": 3.24, "percent_on_the_guest": 0}}}}, "DD-RSH-CAM": {"moments_and_shares": "Hirshfeld's and Voronoi's, in our DFT code", "by_charge": {"+3": {"is_settled": false, "nearest_atoms_Å": {"O": [1.78, 1.78, 1.78, 1.79]}, "largest_move_of_a_host_atom_Å": 1.25, "the_cell's_moment_μB": 0, "highest_filled_orbital": {"eV": -0.62, "percent_on_the_guest": 0}, "lowest_empty_orbital": {"eV": 3.9, "percent_on_the_guest": 0}}, "+2": {"is_settled": false, "nearest_atoms_Å": {"O": [1.78, 1.78, 1.79, 1.79]}, "largest_move_of_a_host_atom_Å": 1.24, "the_cell's_moment_μB": 1, "moment_on_the_guest_μB": 0.01, "highest_filled_orbital": {"eV": 1.2, "percent_on_the_guest": 0}, "lowest_empty_orbital": {"eV": 3.96, "percent_on_the_guest": 0}}}}}, "structure": {"host": {"relaxed_in": "r²SCAN", "relaxed_by": "our DFT code", "cell": {"a": 3.842, "c": 4.483}, "sites": [["Pb", "1a", 0, 0, 0], ["Ti", "1b", 0.5, 0.5, 0.4515], ["O", "1b", 0.5, 0.5, 0.8398], ["O", "2c", 0.5, 0, 0.3487]], "starting_structure": "a measured one from the Crystallography Open Database"}, "defect_in_r²SCAN": {"supercell_vectors_Å": [[7.685, -3.842, 4.483], [3.842, 7.685, -4.483], [-3.842, 7.685, 4.483]], "the_16_nearest_atoms_from_the_guest_by_charge_Å": {"+3": [["O", 1.79, 0.0, 0.08], ["O", -0.01, -1.79, 0.07], ["O", 0.0, 1.79, 0.1], ["O", -1.79, 0.0, 0.09], ["Pb", -0.04, 0.09, -2.79], ["Ti", 1.98, -2.0, 0.48], ["Ti", 1.99, 1.99, 0.53], ["Ti", -2.01, -1.98, 0.49], ["Ti", -2.01, 1.98, 0.51], ["Pb", -0.02, -0.05, 3.03], ["O", 1.92, -1.93, -2.34], ["O", -1.99, -2.01, 2.24], ["O", -1.94, -1.92, -2.37], ["O", 2.0, -2.02, 2.23], ["O", 1.92, 1.94, -2.37], ["O", -1.99, 2.0, 2.26]], "+2": [["O", 1.79, 0.03, 0.07], ["O", -0.03, -1.79, 0.06], ["O", -0.01, 1.8, 0.11], ["O", -1.8, 0.02, 0.09], ["Pb", -0.04, 0.07, -2.79], ["Ti", 1.93, -1.95, 0.54], ["Ti", -1.99, -1.99, 0.47], ["Ti", 2.0, 1.97, 0.53], ["Ti", -2.0, 1.98, 0.52], ["Pb", -0.02, -0.08, 3.05], ["O", 1.92, -1.93, -2.32], ["O", -1.97, -2.02, 2.23], ["O", -1.99, 1.96, 2.27], ["O", -1.94, -1.91, -2.36], ["O", 2.0, 1.93, 2.29], ["O", 1.91, 1.94, -2.38]]}}}, "notes": {"on all the methods": ["Charges from +3 to +1 were calculated, in a supercell of 60 atoms whose images lie 9.7 Å apart. There, at one mean-value k-point, away from Γ, VASP relaxed 22 defect structures with PBEsol, and then, with r²SCAN, the best at each charge that the defect held. A relaxation stops, often at its first step in the second functional, once it is predicted to gain under 4 meV more in the first or 8 meV in the second (16 after its first step), and that gain is counted. One that runs out of steps may have up to 50 meV left. The size correction (after Kumagai and Oba) uses a static permittivity of 17 to 52 by axis. Of the structures in PBEsol, 12 began from random places, at a charge of +3. Where PBEsol left other forms near the best there, the lowest few were relaxed in r²SCAN too. That stage found no clearly lower state that is counted.", "Only its likeliest places and some random ones were calculated, so a lower one may have been missed.", "A guest that takes a host atom's site, and leaves that atom between the others, can count as this defect too, but the search often misses such forms. The values aren't compared with those of the two as separate defects, which may cost less.", "Only the nearest neighbours are listed, so longer bonds may be left out.", "Every value leaves out spin–orbit coupling, which in r²SCAN narrows the host's gap by 0.02 eV (1%).", "The host was relaxed with its symmetry kept. On a coarser k-mesh that both codes took, VASP's gap with the supercell's PAW files differs from our DFT code's in HSE06 by −0.065 eV (−2.1%), and in DD-RSH-CAM by −0.062 eV (−1.7%). The conduction-band bottom is set by our DFT code's gap, so depths below it from VASP's cells would change by as much against VASP's own.", "DD-RSH-CAM's share of exact exchange comes from the electronic permittivity in r²SCAN, and wasn't made self-consistent. Fitted to the screening in the random-phase approximation on r²SCAN's bands, its inverse range is 1.40 Å⁻¹.", "The search can still miss a lower structure. In 91 settled defects of a random sample, twelve further random starting structures at each charge that they held lowered the least energy at some Fermi level by over 0.1 eV in 11, in r²SCAN's first supercell. The median of those falls was 0.4 eV (17% of the gap), and the largest 1.9 eV. Counting unstable charges too, 27 of 424 states fell by over 0.1 eV. This record's values include no such further random structures.", "To scale any error here, 0.1 eV is 3.3% of this crystal's gap in HSE06. The tests and other runs of ours that the methods' notes cite mostly used earlier builds of the programs."], "on r²SCAN": ["Aligned by the mean electrostatic potential, HSE06's valence-band top lies 0.37 eV below r²SCAN's, and its conduction-band bottom 0.55 eV above r²SCAN's, whose gap is 2.14 eV with the supercell's settings. Unless it is said below, a deep level stays put while those edges move, so its depth changes by that edge's shift.", "With r²SCAN, VASP also relaxed the states that are stable or nearly so in a larger supercell, of 115 atoms whose images lie 12.2 Å apart, and corrected them likewise. That changed their energies by −0.06 eV at +3 and −0.29 eV at +2 with the electron trapped. The results include those changes, while the structures are the first cell's. Any other charge takes the change of the nearest one that was repeated without a trapped carrier. Counting from the valence-band top, the first cell alone gave (+3/+2) shallow, about 0.098 eV from the conduction-band bottom by a hydrogen-like model; (+2/+1) not settled; (+1/0) not settled. A still larger cell might move (+3/+2) by up to as much again, either way.", "At the level (+3/+2) the electron is localised on a single Ti (one with 6 O neighbours), though it is at the point of spreading. Its energy is taken from the orbital that it fills, in the distorted cell with that orbital empty, since r²SCAN would spread it out, and moves with the conduction-band bottom from r²SCAN to HSE06. The level (+2/+1) isn't given: a further electron may well be held like the one before it, but this method can't show how deeply. It isn't known whether the defect can turn negative.", "At a charge of +3, it has 4 O at 1.79 Å, and one Pb atom has moved 1.2 Å away from it. At a charge of +2 the defect has the localised electron. 62% of its orbital is on one Ti, with 14% in all on two more Ti nearby. The first Ti's 6 bonds to O, of 1.76 to 2.81 Å, change by between −0.02 and +0.12 Å.", "From its element at 0 K, whatever else that would form, it costs 4.23 eV less.", "At a charge of +2 the defect can capture a hole from the valence-band top, which frees 2.76 eV. The atoms then move, by 2.0 amu^½ Å in mass-weighted distance, and give 0.68 eV to phonons, so the emission peaks at 2.07 eV. That relaxation includes its change of −0.25 eV from the first supercell to the larger one in r²SCAN. Of the first supercell's 0.93 eV, 0.40 eV is the correction for the cell's size, mostly for the ions' polarisation beyond it. The motion and its forces are only those within the cell. By the forces that set off that motion, the phonons' mean energy is 76 meV, and so the Huang–Rhys factor is 9.0. That makes the band 0.54 eV wide at half its height in the cold, and 0.57 eV at 300 K. The two states' parabolas cross 1.6 eV up, which is the classical barrier to capture without light. Any error in HSE06's gap passes into these energies. Stiff modes rule the phonons' mean energy, so the Huang–Rhys factor is a lower bound. In our tests of an earlier version of this method in GaN, emission peaks were 0.15 to 0.9 eV too low, or 4 to 26% of its gap.", "Whether a charge more negative than +1 is stable isn't known, since that turns on an energy that this method can't give.", "These numbers aren't settled, and are only for information. With the Fermi level at the valence-band top, the formation energy came out at 3.27 eV or less at a charge of +1 and 6.32 eV or less at 0. A bound isn't a run's energy, but that of the next charge with a weakly bound carrier added.", "O₂ is taken as no richer than at 1000 K and 1 bar, and all else is at 0 K. With the Fermi level less than 0.83 eV above the valence-band top its energy is below zero, so it would form until it had pushed the Fermi level back.", "In such a compound of Pb and Ti, HSE06's gap may be too wide as well as too narrow, and the levels' depths err with it. The edges' error also passes into the formation energies of charged states, and of those with a shallow or localised carrier.", "The chemical potentials rest on energies at 0 K in r²SCAN, by our DFT code, of the elements, the host and any competing phases, each relaxed within its symmetry and searched for lower magnetic states in small cells. Those phases were picked from lists of known and predicted crystals by earlier calculations and learned potentials' estimates, so one may have been missed. Unmeasured cells that seem to be only the host with a little of the guest weren't counted."], "on HSE06": ["Our DFT code then relaxed the perfect cell and two of the defect's structures in HSE06, on the same lattice. The perfect cell's atoms moved by up to 0.04 Å, which gained 0.22 eV, and the defect's structures were given the same moves beforehand. The valence-band top and the gap of 3.12 eV are HSE06's by our DFT code for the crystal's own cell, whose atoms were relaxed likewise, but on a k-mesh and with its symmetry kept. That widened the gap by 0.06 eV.", "At each structure's end our DFT code searched for a lower electronic state, with the net spin free. The atoms were held in that search, so it can miss a state that is lower only once they have moved. For the states that count it found none more than 0.03 eV lower.", "With r²SCAN, VASP also relaxed the states that are stable or nearly so in a larger supercell, of 115 atoms whose images lie 12.2 Å apart, and corrected them likewise. That changed their energies by −0.06 eV at +3 and −0.29 eV at +2. HSE06 wasn't run in that cell, and its energies at those charges are given the same changes. A still larger cell might move a level by up to as much again, either way. Any other charge takes the change of the nearest one that was repeated without a trapped carrier. Where its own electron is spread and not trapped, that state takes the change of the one without it.", "As the Fermi level rises through the gap, the defect's charge seems to go from +3 to +2, then +1, then 0. (+3/+2) lies 2.52 eV above the valence-band top and 0.60 eV below the conduction-band bottom. (+2/+1) isn't settled: at a charge of +1, a further electron may well be held like the one before it, but this method can't show by how much. (+1/0) isn't settled: at a charge of +1, a further electron may well be held like the one before it, but this method can't show by how much. It isn't known whether the defect can turn negative.", "Counting from the valence-band top, the study from r²SCAN's energies, in HSE06's gap of 3.06 eV on r²SCAN's structure, has (+3/+2) at 2.76 eV; (+2/+1) not settled; (+1/0) not settled. That study's energy at a charge of +2 isn't plain r²SCAN's, whose self-interaction tends to spread a carrier. The trapped electron's energy is taken from its orbital, as calculated in the same structure without that carrier. Not all of that study's levels are settled.", "At a charge of +3, it has 4 O at 1.79 Å, and one Pb atom has moved 1.2 Å away from it. At a charge of +2, with one unpaired electron and 76% of the atoms' spin on one Ti, it has 4 O at 1.79 Å, and one Pb atom has moved 1.2 Å away from it.", "The defect's own relaxation in HSE06 gained 0.03 eV at +3 and 0.19 eV at +2. With self-interaction taken out, the study in r²SCAN traps an electron 0.30 eV from the conduction-band bottom, at a charge of +2. Methods can differ by half an eV or more on such a carrier, even on one structure.", "At a charge of +2 the defect can capture a hole from the valence-band top, which frees 2.52 eV. Its luminescence isn't settled, since the larger supercell changed its two charges' energies unequally, and gave no relaxation energy that applies to it. The atoms then move, by 1.9 amu^½ Å in mass-weighted distance. Any error in HSE06's gap passes into these energies.", "In such a compound of Pb and Ti, HSE06's gap may be too wide as well as too narrow, and the levels' depths err with it."], "on DD-RSH-CAM": ["Our DFT code then relaxed the perfect cell and two of the defect's structures in DD-RSH-CAM, on the same lattice. The perfect cell's atoms moved by up to 0.05 Å, which gained 0.43 eV, and the defect's structures were given the same moves beforehand. The valence-band top and the gap of 3.86 eV are DD-RSH-CAM's by our DFT code for the crystal's own cell, whose atoms were relaxed likewise, but on a k-mesh and with its symmetry kept. That widened the gap by 0.10 eV. DD-RSH-CAM's share of exact exchange falls from 100% at short range to 17% at long range, which is the inverse of the crystal's electronic permittivity, and is half way between at 0.3 Å. Where a band edge is made of d levels whose shell isn't full, DD-RSH-CAM's gap can be far too wide: by 1 to 3 eV in the monoxides from MnO to NiO (Liu et al., 2020, J. Phys.: Condens. Matter 32, 015502). In our tests it is 0.7 eV too wide in TiO₂, whose shell is empty, and in LiCoO₂, whose cobalt has no moment, it is 6.5 eV where HSE06 gives 4.2.", "At each structure's end our DFT code searched for a lower electronic state, with the net spin free. The atoms were held in that search, so it can miss a state that is lower only once they have moved. For the states that count it found none more than 0.03 eV lower.", "With r²SCAN, VASP also relaxed the states that are stable or nearly so in a larger supercell, of 115 atoms whose images lie 12.2 Å apart, and corrected them likewise. That changed their energies by −0.06 eV at +3 and −0.29 eV at +2. DD-RSH-CAM wasn't run in that cell, and its energies at those charges are given the same changes. A still larger cell might move a level by up to as much again, either way. Any other charge takes the change of the nearest one that was repeated without a trapped carrier. Where its own electron is spread and not trapped, that state takes the change of the one without it.", "As the Fermi level rises through the gap, the defect's charge seems to go from +3 to +2, then +1, then 0. (+3/+2) lies 2.57 eV above the valence-band top and 1.29 eV below the conduction-band bottom. (+2/+1) isn't settled: at a charge of +1, a further electron may well be held like the one before it, but this method can't show by how much. (+1/0) isn't settled: at a charge of +1, a further electron may well be held like the one before it, but this method can't show by how much. It isn't known whether the defect can turn negative.", "Counting from the valence-band top, the study from r²SCAN's energies, in HSE06's gap of 3.1 eV, has (+3/+2) at 2.76 eV; (+2/+1) not settled; (+1/0) not settled. That puts (+3/+2) 0.30 eV below HSE06's conduction-band bottom. That study's energy at a charge of +2 isn't plain r²SCAN's, whose self-interaction tends to spread a carrier. The trapped electron's energy is taken from its orbital, as calculated in the same structure without that carrier. Not all of that study's levels are settled.", "At a charge of +3, it has 4 O at 1.78 Å, and one Pb atom has moved 1.3 Å away from it. At a charge of +2, with one unpaired electron and 82% of the atoms' spin on one Ti, it has 4 O at 1.79 Å, and one Pb atom has moved 1.2 Å away from it.", "The defect's own relaxation in DD-RSH-CAM gained 0.06 eV at +3 and 0.31 eV at +2. With self-interaction taken out, the study in r²SCAN traps an electron 0.30 eV from the conduction-band bottom, at a charge of +2. Methods can differ by half an eV or more on such a carrier, even on one structure.", "At a charge of +2 the defect can capture a hole from the valence-band top, which frees 2.57 eV. Its luminescence isn't settled, since the larger supercell changed its two charges' energies unequally, and gave no relaxation energy that applies to it. The atoms then move, by 2.2 amu^½ Å in mass-weighted distance. Any error in DD-RSH-CAM's gap passes into these energies."]}, "run_times": ["HSE06 single point, with a search for lower states, in our DFT code, 2 runs (60 to 61 atoms): 150 to 646 s each on 8 vCPUs (Intel Xeon).", "HSE06 relaxation, with a search for lower states, in our DFT code, 3 runs (60 to 61 atoms): 222 to 979 s each on 8 vCPUs (AMD EPYC, Intel Xeon).", "HSE06 band edges of the host in our DFT code (5 atoms): 8 s on 16 vCPUs (AMD EPYC).", "HSE06 relaxation of the host's own cell in our DFT code (5 atoms): 46 s on 8 vCPUs (Intel Xeon).", "HSE06 band edges of the host in our DFT code (5 atoms): 23 s on 8 vCPUs (Intel Xeon).", "DD-RSH-CAM single point, with a search for lower states, in our DFT code, 2 runs (60 to 61 atoms): 209 to 418 s each on 8 vCPUs (AMD EPYC, Intel Xeon).", "DD-RSH-CAM relaxation, with a search for lower states, in our DFT code, 3 runs (60 to 61 atoms): 459 to 2,208 s each on 8 vCPUs (AMD EPYC, Intel Xeon).", "DD-RSH-CAM band edges of the host in our DFT code (5 atoms): 13 s on 16 vCPUs (AMD EPYC).", "DD-RSH-CAM relaxation of the host's own cell in our DFT code (5 atoms): 74 s on 8 vCPUs (Intel Xeon).", "DD-RSH-CAM band edges of the host in our DFT code (5 atoms): 29 s on 8 vCPUs (AMD EPYC).", "HSE06 single point of a reference in our DFT code (1 atoms): 11 s on 8 vCPUs (AMD EPYC).", "r²SCAN single point, with a search for lower states, in our DFT code, 3 runs (60 to 61 atoms): 53 to 97 s each on 8 vCPUs (Intel Xeon).", "r²SCAN single point of a reference in our DFT code (1 atoms): 3 s on 8 vCPUs (AMD EPYC)."]}